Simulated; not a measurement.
{"formula": "VCoNiRh", "space_group": "Pmmm", "property": "magnetic moments under pressure", "method": {"name": "r²SCAN, from cells of slightly less and more volume with the shape and atoms relaxed, at 0 K", "program": "dft", "known_error": "In our tests of r²SCAN on three strongly magnetic metals, the net moment's fall with pressure was within 12% of the measured one in two of them, but three times too small in YFe₂, and in 29 crystals whose d ln m/d ln V was 1 or more, another meta-GGA found no magnetic order in half, and typically differed by a factor of two in the rest."}, "notes": ["The remaining notes are on the crystal's structure and ground state.", "r²SCAN puts the magnetic metals Cr, Fe and Co too low in energy beside many of their compounds, so one that has been made can seem unstable, most of all where that element is among its competing phases.", "r²SCAN can give a metal moments that are too large, or that the real one lacks, and can choose the wrong order."], "structure": {"cell": {"a": 3.582, "b": 3.634, "c": 3.665}, "sites": [["V", "1a", 0, 0, 0], ["Co", "1d", 0.5, 0, 0.5], ["Ni", "1g", 0, 0.5, 0.5], ["Rh", "1f", 0.5, 0.5, 0]], "relaxed_in": "r²SCAN", "starting_structure": "a calculated one from the Alexandria database"}, "values": {"log_moment_slope_with_log_volume": 2.71, "hydrostatic_bulk_modulus_GPa": 214}, "ground_state": {"method": "r²SCAN", "program": "dft", "energy_above_hull_meV_per_atom": 13, "magnetic_order": "ferrimagnetic"}, "notes_on_the_results": {"notes": ["With 2% less and more volume (steps of 0.02 in ln V), and the shape and atoms relaxed, in the same magnetic order, the pressure changes by +4.53 and −4.05 GPa, which is a bulk modulus of 214 GPa. Each 1% of volume changes a by 0.42%, b by 0.27% and c by 0.31%.", "The integral of the spin density's size, which is 0.89 μB per atom, changes by −5.40% when squeezed and by +5.45% when stretched, so d ln m/d ln V is 2.71. The net moment changes by +0.003 and −0.004 μB per formula unit."]}, "run_times": {"this_property": ["r²SCAN relaxation in a fixed cell, 6 runs (4 atoms, 4,394 k-points, spin-polarised, 1 step): 9 to 27 s each on 16 vCPUs, summing to 87 s."]}}